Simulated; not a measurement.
{"formula": "Ba2Ag2Se3", "space_group": "C2/m", "property": "Bader charges", "method": {"name": "r²SCAN+rVV10, with Bader's analysis of the density", "program": "our DFT code", "known_error": "In our tests on over 100 crystals, our DFT code's and VASP's mean charges of an element differed by 0.01 e in the median, and by about 0.3 e at most, in perchlorates, where our DFT code's match a calculation with all the electrons."}, "notes": ["Sites are numbered by element in the order of the structure's list, and are given only where an element's atoms differ by 0.05 e or more.", "A Bader charge is not an oxidation state: in a salt it's usually smaller, and in an alloy it also counts how the atoms share the space.", "Our own script averages the atoms' charges, and gives any maximum of the density on a bond between two like atoms of a non-metal or metalloid to those atoms.", "The remaining notes are on the crystal's structure and ground state.", "r²SCAN+rVV10 puts Cu's and Ag's filled d levels too high, so such a compound's gap is typically 0.6 to 1.1 eV too narrow, and can close."], "structure": {"cell": {"a": 16.231, "b": 4.383, "c": 12.949, "beta": 121.57}, "sites": [["Ag", "4i", 0.0391, 0, 0.3316], ["Ag", "4i", 0.4132, 0, 0.3312], ["Ba", "4i", 0.2637, 0, 0.6593], ["Ba", "4i", 0.4007, 0, 0.0452], ["Se", "4i", 0.0861, 0, 0.1593], ["Se", "4i", 0.1644, 0, 0.8208], ["Se", "4i", 0.387, 0, 0.5233]], "relaxed_in": "r²SCAN+rVV10", "starting_structure": "a calculated one from the Alexandria database"}, "values": {"mean_charges_e": {"Ag": 0.23, "Ba": 1.41, "Se": -1.1}, "charges_of_unlike_sites_e": {"Se1": -1.26, "Se2": -1.07, "Se3": -0.95}, "mean_basin_volumes_Å3": {"Ag": 21.6, "Ba": 27.0, "Se": 33.0}}, "ground_state": {"method": "r²SCAN+rVV10", "program": "our DFT code", "energy_above_hull_meV_per_atom": 24, "magnetic_order": "none"}, "run_times": {"this_property": ["Our DFT code, r²SCAN+rVV10 single point with Bader charges (14 atoms, 108 k-points): 24 s on 16 vCPUs (AMD EPYC)."]}}